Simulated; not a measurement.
{"formula": "Rh2PtIn", "space_group": "I4/mmm", "property": "Bader charges", "method": {"name": "r²SCAN, with Bader's analysis of the density", "program": "our DFT code", "known_error": "In our tests on over 100 crystals, our DFT code's and VASP's mean charges of an element differed by 0.01 e in the median, and by about 0.3 e at most, in perchlorates, where our DFT code's match a calculation with all the electrons."}, "notes": ["A Bader charge is not an oxidation state: in a salt it's usually smaller, and in an alloy it also counts how the atoms share the space.", "Our own script averages the atoms' charges, and gives any maximum of the density on a bond between two like atoms of a non-metal or metalloid to those atoms.", "Electrons between the atoms, as in an electride, count as an atom's unless the density has a maximum there.", "The values leave out spin–orbit coupling.", "The remaining notes are on the crystal's structure and ground state.", "The magnetic orders were compared without spin–orbit coupling, which is strong on Rh, and can change which is lowest."], "caution": "The crystal's structure or ground state is in some doubt; see the notes after the results.", "structure": {"cell": {"a": 4.039, "c": 7.6}, "sites": [["Rh", "4d", 0, 0.5, 0.25], ["Pt", "2a", 0, 0, 0], ["In", "2b", 0, 0, 0.5]], "relaxed_in": "r²SCAN", "starting_structure": "a calculated one from the Alexandria database"}, "values": {"mean_charges_e": {"Rh": -0.18, "Pt": -0.51, "In": 0.88}, "mean_basin_volumes_Å3": {"Rh": 15.5, "Pt": 17.6, "In": 13.4}}, "ground_state": {"method": "r²SCAN", "program": "our DFT code", "energy_above_hull_meV_per_atom": 71, "magnetic_order": "ferromagnetic"}, "notes_on_the_results": {"notes": ["The remaining notes are on the crystal's structure and ground state.", "DFT often gives a metal weak moments that the real one lacks, so this one's may not be real.", "Spin–orbit coupling takes the ground state's density of states at the Fermi level from 0.96 to 1.21 per eV per atom. So large a change may come from a sharp peak, and is then unreliable.", "Spin–orbit coupling takes the ground state's largest spin moment from 0.33 to 0.20 μB."]}, "run_times": {"this_property": ["Our DFT code, r²SCAN single point with Bader charges (4 atoms, 3,456 k-points, spin-polarised): 2.0 min on 4 vCPUs (Intel Xeon)."]}}